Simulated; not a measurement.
{"formula": "Sc4TiN4", "space_group": "I4/m", "property": "orbital make-up of the electronic states", "method": {"name": "r²SCAN, with Löwdin's projections of the states", "program": "our DFT code", "known_error": "In our tests on 61 crystals, our DFT code and VASP agreed within 0.05 eV on a centre and 1 point on a share nine times in ten, but another choice of orbitals often changes a share by 10 to 60% of itself, and typically moves a centre by 0.1 eV, or by 0.3 for an early metal's d and 0.7 for a metal's p."}, "notes": ["Our DFT code projects the states on free atoms' orbitals, made orthogonal by Löwdin's method, and our own script averages over energy, so counts and shares are approximate.", "A shell's centre is the mean energy of the middle 80% of its filled states, over all its element's atoms, and its marks are the means around their 10% and 90% points. Its count includes its share of the bonds, so a formally empty shell has one too.", "What a shell has below the lowest energy that is counted, as in the 2s bands of N, O and F, is left out, so its count can be short.", "Energies are from the Fermi level, and states are counted down to −12 eV. A shell may have gaps between its marks, so its centre is a mean and needn't be a level. Weight in a distant band can pull a mark far out, and the centre too.", "Densities of states are of both spins, and are converged to about 5%, except beside narrow peaks and in dips. Those at the Fermi level are averaged over about 0.1 eV, so beside a steep edge they take in its tail.", "The rest of the states lies in shells that aren't named, such as most elements' outer s, or in no orbital, as between the atoms. Most metals' empty p shells aren't projected on, so their neighbours' counts and shares take in part of that weight.", "The d shell of Sc is wide enough to take in part of the neighbours' states, so its weight in the filled states and at the Fermi level can be too high."], "structure": {"cell": {"a": 7.015, "c": 4.5}, "sites": [["Sc", "8h", 0.1901, 0.3911, 0], ["Ti", "2a", 0, 0, 0], ["N", "8h", 0.0957, 0.7103, 0]], "relaxed_in": "r²SCAN", "starting_structure": "a calculated one from the Alexandria database"}, "values": {"filled_shells": {"Sc 3d": {"electrons_per_atom": 1.6, "centre_eV": -3.37, "lower_mark_eV": -5.5, "upper_mark_eV": -0.4}, "Ti 3d": {"electrons_per_atom": 2.5, "centre_eV": -2.6, "lower_mark_eV": -5.2, "upper_mark_eV": -0.2}, "N 2p": {"electrons_per_atom": 4.2, "centre_eV": -4.25, "lower_mark_eV": -5.6, "upper_mark_eV": -3.2}}, "states_at_the_fermi_level_per_eV_per_atom": 0.34, "mean_states_per_eV_per_atom_in_ranges_from_the_fermi_level": {"−1.5 to 0 eV": 0.22, "−0.3 to 0 eV": 0.33, "0 to 0.3 eV": 0.57, "0 to 1.5 eV": 0.46}, "shares_at_the_fermi_level_percent": {"Sc 3d": 50, "Ti 3d": 40, "N 2p": 6, "the rest": 4}, "states_at_the_fermi_level_per_eV_per_atom_of_its_element": {"Sc 3d": 0.38, "Ti 3d": 1.24, "N 2p": 0.049}}, "ground_state": {"method": "r²SCAN", "program": "our DFT code", "energy_above_hull_meV_per_atom": 69, "magnetic_order": "none"}, "notes_on_the_results": {"notes": ["Within 1.5 eV of the Fermi level the density of states, per eV and atom and averaged over about 0.1 eV, is highest (0.65) at +0.20 eV. It stays above half of that from −0.03 to +1.33 eV. Within 1.5 eV of the Fermi level it is lowest (0.14) at −1.25 eV."]}, "run_times": {"this_property": ["Our DFT code, r²SCAN single point with density of states (9 atoms, 9×9×9 k-mesh, 17×17×17 k-mesh for the density of states): 18 s on 16 vCPUs (AMD EPYC)."]}}